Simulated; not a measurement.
{"material": "amorphous Ga₂Sn₂O₇ on monolayer WSe₂", "family": "amorphous insulators on monolayer channels", "design": {"channel": "WSe2", "host": "Ga", "guest": "Sn", "share": 0.5, "nitrogen": 0}, "what": "one periodic stack of amorphous Ga₂Sn₂O₇ and monolayer WSe₂, with two interfaces", "formula": "Ga24Sn24W12H8O88Se24", "method": "A stack is periodic, with one perfect trigonal prismatic sheet of 12 formula units between the two faces of a film of the insulator. The film was melted and quenched alone by the learned potential PET-MAD, with every mass set to 25 u, and four hydrogens on each face, which extra anions balance (two H₂O in an oxide). Restraints kept it within 21 Å, the anions apart, and each hydrogen on an anion near its face. That potential, with D3's dispersion, laid the sheet on the film and set the stack's height. Then r²SCAN+rVV10 relaxed its atoms for up to about eight steps at Γ, and r²SCAN at one other k-point lined up the sheet and the film's middle by the potentials at their atoms. The insulator's edges are medians over 6 cells of the glass alone, which PET-MAD quenched and r²SCAN relaxed. They are from PBE0 with 1/ε∞ of exact exchange, in one snapshot of PET-MAD's zero-point and 300 K vibrations. The sheet is cut from the 2H crystal, as r²SCAN+rVV10 relaxes that. Its edges are the free sheet's in HSE06, each moved as spin–orbit coupling moves r²SCAN's. The code is our DFT code, but for the crystal, the spin–orbit shifts and the glass's ε∞, which are VASP's.", "check_against_measurements": {"summary": "This method failed its check, against 20 barriers for holes by photoemission on MoS₂ and WS₂ of one or more layers. A change of insulator was 1.31 eV off (root mean square), where 0.5 was allowed and predicting no change gives 1.28. The values were 1.0 eV off, and the worst, one each of TiO₂ and ZnO, 2.5 eV. Three changes of channel on silica were 0.95 eV off, against 0.57. Six conduction edges by internal photoemission were from 0.4 eV too low to 1.4 eV too high. These figures are from before hydrogen was tethered to the anions in the melt. The channel's gap, which the barrier for electrons subtracts, is unchecked, as are the density, the permittivity and the bonds.", "properties": {}}, "caveats": ["The barriers rest on the dipoles of the film's faces, which the potential and the assumed amount of hydrogen set, and the standard errors leave that out. The potential feels no long-range field, and nothing keeps a film unpolarised. So a stack's barriers are for the film's middle, between faces whose own can differ by 2 eV. An insulator that is grown on a sheet may meet it quite differently, and its screening of the sheet's gap isn't included.", "A stack has a gap if r²SCAN gives it over 0.3 eV at its one k-point. The others are averaged in, and the mean is unsound if they are the majority.", "By our own rule, a cell is partly crystallised if its cations' strongest Bragg peak is over half a perfect crystal's. Glassy ones have 0.15 to 0.4 of it, and some lie between.", "The hybrid's gaps of these glasses can miss those of real films by about 2 eV either way. Silica's is 9.9 eV against a measured 8.9 (Afanas'ev and Stesmans, 2000).", "The quick quench leaves defects in some films, such as molecules of water, or silicon with under four anions."], "this_stack": {"electron_barrier_ev": -1.992, "hole_barrier_ev": 3.607, "r2scan_gap_at_one_k_point_ev": 0.425}, "mean_of_all_stacks": {"electron_barrier_ev": -1.832, "hole_barrier_ev": 3.447, "percent_with_a_gap": 56.25}, "partly_crystallised": false, "strongest_bragg_peak_of_the_cations": 0.27, "closest_pair_across_without_hydrogen": {"atoms": "Se–O", "angstrom": 2.84}, "hydrogens_on_no_anion": 0, "oxygens_with_two_or_more_hydrogens": 0, "quench_ps": 15.6, "structure_from_learned_potential": {"lattice_angstrom": [[11.424, 0.0, 0.0], [-5.712, 9.894, 0.0], [0.0, 0.0, 25.761]], "sites_fractional": [["W", 0.1574, 0.6343, 0.0634], ["Se", 0.8234, 0.3012, 0.9992], ["Se", 0.8249, 0.3024, 0.1285], ["W", 0.3228, 0.9666, 0.0637], ["Se", 0.9906, 0.6344, 0.9987], ["Se", 0.9909, 0.6346, 0.1283], ["W", 0.1564, 0.1337, 0.0638], ["Se", 0.8238, 0.8015, 0.999], ["Se", 0.8238, 0.8017, 0.1283], ["W", 0.3238, 0.4684, 0.0634], ["Se", 0.9908, 0.1351, 0.999], ["Se", 0.9905, 0.1353, 0.1282], ["W", 0.4903, 0.8008, 0.0639], ["Se", 0.1575, 0.468, 0.9985], ["Se", 0.1578, 0.4686, 0.1281], ["W", 0.4915, 0.3017, 0.0641], ["Se", 0.156, 0.9665, 0.9993], ["Se", 0.1561, 0.9664, 0.1278], ["W", 0.6575, 0.6346, 0.0636], ["Se", 0.3245, 0.3003, 0.9998], ["Se", 0.3236, 0.3019, 0.1281], ["W", 0.8238, 0.9684, 0.0637], ["Se", 0.491, 0.6346, 0.999], ["Se", 0.4906, 0.6344, 0.1281], ["W", 0.6578, 0.1352, 0.0642], ["Se", 0.3243, 0.8014, 0.999], ["Se", 0.3234, 0.8007, 0.1283], ["W", 0.8243, 0.4683, 0.0636], ["Se", 0.4908, 0.1344, 0.0004], ["Se", 0.4897, 0.134, 0.1286], ["W", 0.9897, 0.8002, 0.0637], ["Se", 0.6573, 0.4673, 0.999], ["Se", 0.6579, 0.4687, 0.1285], ["W", 0.991, 0.3022, 0.0636], ["Se", 0.6568, 0.9687, 0.9994], ["Se", 0.6569, 0.9677, 0.1285], ["O", 0.3301, 0.7156, 0.679], ["O", 0.412, 0.1227, 0.388], ["Ga", 0.3039, 0.7069, 0.8312], ["Ga", 0.0829, 0.8446, 0.7421], ["O", 0.5606, 0.2831, 0.5978], ["O", 0.4383, 0.4647, 0.7449], ["O", 0.2169, 0.4037, 0.486], ["O", 0.6937, 0.0626, 0.485], ["O", 0.2044, 0.4155, 0.6726], ["Ga", 0.5117, 0.1867, 0.3247], ["O", 0.2637, 0.3461, 0.8827], ["O", 0.448, 0.0994, 0.493], ["O", 0.2162, 0.1699, 0.4412], ["O", 0.2716, 0.5673, 0.7755], ["Sn", 0.7888, 0.7464, 0.3968], ["O", 0.4595, 0.1733, 0.8091], ["O", 0.5345, 0.4192, 0.8522], ["Ga", 0.1062, 0.4436, 0.6197], ["O", 0.6253, 0.2526, 0.8976], ["O", 0.4774, 0.1706, 0.6996], ["O", 0.3846, 0.6719, 0.244], ["O", 0.3201, 0.0828, 0.9043], ["O", 0.1501, 0.9982, 0.5245], ["O", 0.1591, 0.726, 0.3574], ["O", 0.1029, 0.5658, 0.8347], ["Ga", 0.7594, 0.8358, 0.5996], ["O", 0.9776, 0.1161, 0.5192], ["O", 0.1768, 0.3524, 0.3584], ["O", 0.7848, 0.0099, 0.5921], ["Sn", 0.2119, 0.7456, 0.6314], ["O", 0.686, 0.1819, 0.787], ["Sn", 0.4282, 0.249, 0.4466], ["Ga", 0.123, 0.1437, 0.77], ["O", 0.3588, 0.6137, 0.3575], ["O", 0.1587, 0.2954, 0.5834], ["O", 0.9438, 0.3875, 0.7488], ["O", 0.2118, 0.5951, 0.579], ["O", 0.3613, 0.9836, 0.3052], ["Sn", 0.6061, 0.9409, 0.5504], ["O", 0.9278, 0.8938, 0.4474], ["O", 0.6341, 0.4264, 0.758], ["Sn", 0.2951, 0.9249, 0.514], ["O", 0.3986, 0.643, 0.8717], ["Sn", 0.059, 0.642, 0.426], ["O", 0.7805, 0.9729, 0.7671], ["Ga", 0.4743, 0.3307, 0.714], ["Ga", 0.5732, 0.5298, 0.7943], ["Ga", 0.9787, 0.6223, 0.8193], ["O", 0.8075, 0.8152, 0.6643], ["O", 0.4601, 0.6459, 0.4533], ["O", 0.1188, 0.8411, 0.6678], ["Sn", 0.0933, 0.9378, 0.6063], ["O", 0.0561, 0.5611, 0.6525], ["Sn", 0.1028, 0.1605, 0.3794], ["O", 0.2799, 0.1089, 0.6161], ["Sn", 0.7976, 0.4021, 0.3455], ["Sn", 0.3212, 0.6128, 0.517], ["Ga", 0.0195, 0.7, 0.3095], ["Sn", 0.8394, 0.1761, 0.7523], ["O", 0.0369, 0.2443, 0.7882], ["O", 0.4308, 0.3889, 0.645], ["O", 0.6832, 0.2114, 0.3252], ["Sn", 0.2282, 0.2479, 0.6487], ["Sn", 0.7563, 0.3143, 0.602], ["O", 0.1131, 0.0224, 0.3406], ["Sn", 0.3638, 0.5696, 0.7101], ["Ga", 0.9827, 0.8341, 0.5031], ["O", 0.9082, 0.1371, 0.6891], ["O", 0.5644, 0.8045, 0.6075], ["O", 0.6975, 0.6074, 0.452], ["Ga", 0.9533, 0.1516, 0.592], ["Sn", 0.2269, 0.945, 0.8466], ["O", 0.2048, 0.6031, 0.4516], ["O", 0.1912, 0.1057, 0.8268], ["O", 0.5467, 0.7386, 0.7119], ["Ga", 0.5223, 0.4826, 0.3444], ["O", 0.28, 0.82, 0.8747], ["Ga", 0.925, 0.5059, 0.7034], ["O", 0.6284, 0.1221, 0.5722], ["O", 0.9477, 0.6592, 0.4849], ["O", 0.604, 0.6981, 0.8157], ["O", 0.6164, 0.3935, 0.3403], ["O", 0.8193, 0.5, 0.8448], ["Sn", 0.2882, 0.5115, 0.2898], ["O", 0.1436, 0.0985, 0.2261], ["Ga", 0.4452, 0.1156, 0.6301], ["O", 0.2671, 0.9291, 0.7675], ["Ga", 0.5095, 0.8572, 0.6659], ["Sn", 0.478, 0.0424, 0.7586], ["O", 0.1083, 0.4207, 0.2587], ["Sn", 0.2871, 0.4792, 0.416], ["O", 0.9348, 0.3044, 0.6027], ["Ga", 0.6458, 0.1989, 0.4996], ["O", 0.7106, 0.8699, 0.4083], ["O", 0.5902, 0.0057, 0.7075], ["Sn", 0.8309, 0.007, 0.4628], ["O", 0.3978, 0.2061, 0.2758], ["O", 0.6294, 0.329, 0.4566], ["Sn", 0.2118, 0.0179, 0.2773], ["Ga", 0.5965, 0.6381, 0.5031], ["O", 0.9123, 0.6921, 0.3673], ["O", 0.1565, 0.8096, 0.5678], ["Ga", 0.525, 0.7595, 0.39], ["O", 0.932, 0.5195, 0.2936], ["Sn", 0.1814, 0.2208, 0.5129], ["O", 0.9404, 0.1418, 0.4095], ["O", 0.9003, 0.4583, 0.4116], ["O", 0.4226, 0.4038, 0.4057], ["O", 0.3989, 0.9329, 0.624], ["O", 0.6614, 0.5353, 0.5449], ["Ga", 0.7582, 0.4998, 0.4915], ["Ga", 0.5014, 0.4056, 0.5761], ["Ga", 0.6034, 0.8386, 0.7729], ["O", 0.6185, 0.667, 0.3524], ["O", 0.0854, 0.8263, 0.2601], ["O", 0.6961, 0.8285, 0.5192], ["Ga", 0.8759, 0.9634, 0.7038], ["O", 0.7719, 0.3995, 0.6682], ["O", 0.4086, 0.435, 0.2878], ["O", 0.0405, 0.8073, 0.823], ["O", 0.4658, 0.8657, 0.7964], ["O", 0.792, 0.3707, 0.5275], ["Sn", 0.6588, 0.3305, 0.8255], ["Ga", 0.0963, 0.433, 0.7905], ["O", 0.4813, 0.8909, 0.3932], ["O", 0.9778, 0.6521, 0.7457], ["O", 0.0222, 0.9718, 0.7399], ["O", 0.2618, 0.2184, 0.7215], ["Sn", 0.3595, 0.2468, 0.8646], ["O", 0.4514, 0.5628, 0.5494], ["O", 0.206, 0.8539, 0.4449], ["O", 0.3838, 0.2955, 0.5204], ["O", 0.408, 0.8288, 0.5219], ["O", 0.0407, 0.0718, 0.6328], ["Sn", 0.3276, 0.9098, 0.3781], ["O", 0.9118, 0.8257, 0.5689], ["H", 0.0497, 0.4534, 0.2723], ["H", 0.3974, 0.2941, 0.2763], ["H", 0.3509, 0.7334, 0.2484], ["H", 0.2106, 0.1916, 0.2201], ["H", 0.5294, 0.6762, 0.8428], ["H", 0.4197, 0.6903, 0.9044], ["H", 0.324, 0.4435, 0.8836], ["H", 0.5559, 0.1588, 0.8954]]}, "structure_after_r2scan": {"lattice_angstrom": [[11.424, 0.0, 0.0], [-5.712, 9.894, 0.0], [0.0, 0.0, 25.761]], "sites_fractional": [["W", 0.1659, 0.6135, 0.0598], ["Se", 0.8339, 0.2809, 0.9947], ["Se", 0.8338, 0.2808, 0.1243], ["W", 0.3326, 0.9478, 0.0592], ["Se", 0.0, 0.6138, 0.9945], ["Se", 0.9994, 0.6132, 0.1248], ["W", 0.1644, 0.1116, 0.0588], ["Se", 0.8333, 0.7801, 0.9947], ["Se", 0.8328, 0.7806, 0.1242], ["W", 0.3331, 0.4508, 0.0593], ["Se", 0.9993, 0.114, 0.9939], ["Se", 0.0001, 0.1137, 0.1241], ["W", 0.5006, 0.7806, 0.0596], ["Se", 0.1656, 0.4486, 0.9945], ["Se", 0.1665, 0.4476, 0.1248], ["W", 0.5023, 0.2812, 0.0587], ["Se", 0.1643, 0.9442, 0.9947], ["Se", 0.166, 0.9468, 0.1242], ["W", 0.6662, 0.6131, 0.0594], ["Se", 0.3334, 0.2836, 0.9957], ["Se", 0.3333, 0.2812, 0.1226], ["W", 0.8334, 0.9479, 0.0592], ["Se", 0.5009, 0.6149, 0.9944], ["Se", 0.5002, 0.6144, 0.1247], ["W", 0.6667, 0.1143, 0.0594], ["Se", 0.333, 0.7803, 0.9949], ["Se", 0.3335, 0.7813, 0.1241], ["W", 0.8332, 0.4476, 0.0594], ["Se", 0.4998, 0.1129, 0.9947], ["Se", 0.4997, 0.1144, 0.1242], ["W", 0.9996, 0.7794, 0.0598], ["Se", 0.6681, 0.4479, 0.9939], ["Se", 0.6665, 0.4468, 0.1243], ["W", 0.0006, 0.2808, 0.0594], ["Se", 0.6664, 0.9477, 0.9945], ["Se", 0.6671, 0.9478, 0.1242], ["O", 0.3363, 0.7299, 0.6757], ["O", 0.411, 0.1286, 0.3907], ["Ga", 0.3002, 0.7225, 0.8313], ["Ga", 0.0834, 0.8542, 0.7451], ["O", 0.5597, 0.2929, 0.5987], ["O", 0.4265, 0.4708, 0.7494], ["O", 0.2191, 0.4041, 0.4886], ["O", 0.6954, 0.0683, 0.4857], ["O", 0.2001, 0.424, 0.6733], ["Ga", 0.5144, 0.1885, 0.3276], ["O", 0.238, 0.3807, 0.8743], ["O", 0.4498, 0.1035, 0.4944], ["O", 0.2147, 0.1709, 0.443], ["O", 0.2604, 0.5814, 0.7767], ["Sn", 0.7828, 0.7509, 0.3958], ["O", 0.455, 0.1404, 0.8153], ["O", 0.5103, 0.4004, 0.8567], ["Ga", 0.1009, 0.4506, 0.6207], ["O", 0.6702, 0.2506, 0.8932], ["O", 0.4647, 0.1749, 0.7001], ["O", 0.3841, 0.6695, 0.2466], ["O", 0.3125, 0.102, 0.9078], ["O", 0.1512, 0.0089, 0.5284], ["O", 0.1474, 0.7413, 0.3658], ["O", 0.0946, 0.5797, 0.8387], ["Ga", 0.7602, 0.8409, 0.5985], ["O", 0.9748, 0.1203, 0.5193], ["O", 0.1727, 0.3493, 0.3613], ["O", 0.7826, 0.0151, 0.5936], ["Sn", 0.2067, 0.7518, 0.6307], ["O", 0.6834, 0.19, 0.7795], ["Sn", 0.4277, 0.2521, 0.4495], ["Ga", 0.1182, 0.1541, 0.7719], ["O", 0.347, 0.612, 0.36], ["O", 0.1529, 0.3001, 0.584], ["O", 0.9468, 0.4006, 0.7512], ["O", 0.2098, 0.5997, 0.5794], ["O", 0.3651, 0.9863, 0.3107], ["Sn", 0.6072, 0.9478, 0.5512], ["O", 0.9272, 0.8953, 0.4475], ["O", 0.6076, 0.4119, 0.7622], ["Sn", 0.3054, 0.9329, 0.5249], ["O", 0.3929, 0.657, 0.8728], ["Sn", 0.0671, 0.6488, 0.4344], ["O", 0.7726, 0.9797, 0.7638], ["Ga", 0.4578, 0.3331, 0.7158], ["Ga", 0.557, 0.5203, 0.8008], ["Ga", 0.9697, 0.6369, 0.8218], ["O", 0.8003, 0.8234, 0.665], ["O", 0.4589, 0.6454, 0.4554], ["O", 0.1187, 0.8492, 0.6689], ["Sn", 0.0906, 0.9443, 0.6081], ["O", 0.0564, 0.5699, 0.655], ["Sn", 0.1025, 0.1575, 0.3803], ["O", 0.2729, 0.1213, 0.618], ["Sn", 0.7962, 0.4157, 0.3504], ["Sn", 0.3244, 0.6143, 0.5192], ["Ga", 0.0169, 0.7031, 0.3116], ["Sn", 0.8446, 0.1906, 0.7528], ["O", 0.0307, 0.2524, 0.7918], ["O", 0.4256, 0.3952, 0.6466], ["O", 0.688, 0.221, 0.3337], ["Sn", 0.221, 0.2556, 0.6496], ["Sn", 0.7535, 0.3215, 0.6029], ["O", 0.1204, 0.024, 0.3414], ["Sn", 0.3533, 0.5751, 0.7135], ["Ga", 0.9887, 0.8438, 0.5044], ["O", 0.9144, 0.1513, 0.6904], ["O", 0.5648, 0.8054, 0.6068], ["O", 0.6982, 0.6117, 0.451], ["Ga", 0.95, 0.1588, 0.5913], ["Sn", 0.255, 0.9804, 0.8432], ["O", 0.2035, 0.5992, 0.4551], ["O", 0.2007, 0.132, 0.8274], ["O", 0.5446, 0.7356, 0.7157], ["Ga", 0.5185, 0.4848, 0.3455], ["O", 0.2954, 0.8473, 0.8729], ["Ga", 0.9239, 0.516, 0.706], ["O", 0.6317, 0.131, 0.5722], ["O", 0.9475, 0.6679, 0.4873], ["O", 0.598, 0.6947, 0.8212], ["O", 0.6136, 0.3979, 0.3407], ["O", 0.7978, 0.5122, 0.838], ["Sn", 0.2827, 0.5099, 0.2912], ["O", 0.1534, 0.0958, 0.225], ["Ga", 0.4392, 0.1288, 0.6304], ["O", 0.2686, 0.9338, 0.7634], ["Ga", 0.5245, 0.8506, 0.6689], ["Sn", 0.4788, 0.043, 0.7544], ["O", 0.1033, 0.4199, 0.2604], ["Sn", 0.2862, 0.4766, 0.418], ["O", 0.9315, 0.311, 0.6033], ["Ga", 0.6472, 0.2049, 0.5001], ["O", 0.7052, 0.8727, 0.4098], ["O", 0.5711, 0.0145, 0.693], ["Sn", 0.8291, 0.0087, 0.4631], ["O", 0.4052, 0.2069, 0.2766], ["O", 0.6295, 0.3333, 0.4565], ["Sn", 0.2193, 0.0183, 0.2776], ["Ga", 0.5998, 0.6423, 0.5033], ["O", 0.8781, 0.6817, 0.356], ["O", 0.1359, 0.8016, 0.5673], ["Ga", 0.5172, 0.7587, 0.3911], ["O", 0.9428, 0.5207, 0.3007], ["Sn", 0.1798, 0.2192, 0.5151], ["O", 0.9382, 0.1386, 0.4087], ["O", 0.8938, 0.4762, 0.4184], ["O", 0.422, 0.4055, 0.4078], ["O", 0.375, 0.9524, 0.6045], ["O", 0.6632, 0.5396, 0.544], ["Ga", 0.7617, 0.5051, 0.4896], ["Ga", 0.5008, 0.4169, 0.5772], ["Ga", 0.6062, 0.8349, 0.7779], ["O", 0.6056, 0.6688, 0.3547], ["O", 0.095, 0.8261, 0.2619], ["O", 0.6967, 0.8335, 0.5196], ["Ga", 0.8786, 0.9747, 0.7027], ["O", 0.7728, 0.4052, 0.6699], ["O", 0.4016, 0.4319, 0.2904], ["O", 0.0561, 0.8278, 0.8232], ["O", 0.4686, 0.8691, 0.7917], ["O", 0.7924, 0.3778, 0.5285], ["Sn", 0.644, 0.3224, 0.8272], ["Ga", 0.0903, 0.4434, 0.7976], ["O", 0.4738, 0.8892, 0.3974], ["O", 0.9709, 0.6625, 0.7472], ["O", 0.0207, 0.9819, 0.7415], ["O", 0.2539, 0.2272, 0.7223], ["Sn", 0.3228, 0.2677, 0.8816], ["O", 0.455, 0.5648, 0.5516], ["O", 0.2134, 0.8588, 0.4547], ["O", 0.3829, 0.2986, 0.5226], ["O", 0.4126, 0.828, 0.5226], ["O", 0.0332, 0.0759, 0.6338], ["Sn", 0.3252, 0.9183, 0.3846], ["O", 0.9111, 0.8343, 0.5695], ["H", 0.0425, 0.4482, 0.2757], ["H", 0.4016, 0.2925, 0.2761], ["H", 0.3267, 0.7017, 0.2327], ["H", 0.2254, 0.1831, 0.2138], ["H", 0.5224, 0.679, 0.8473], ["H", 0.4121, 0.7038, 0.9057], ["H", 0.3003, 0.4773, 0.8815], ["H", 0.5971, 0.1578, 0.8951]]}, "definitions": "The barrier for holes is the channel's valence edge less the insulator's, and that for electrons is the insulator's conduction edge less the channel's. By our own rule, the glass's valence edge passes over one filled level for every 20 anions, which in oxides usually puts it 0.2 to 0.7 eV under the highest, and with nitrogen can put it further. Its conduction edge passes over up to as many empty levels that are spread over fewer than ten atoms.", "run_times": ["r²SCAN and HSE06 on the channel in our DFT code, 2 runs (3 to 12 atoms): 24 to 45 s each on 16 vCPUs (AMD EPYC, Intel Xeon).", "melt, quench and vibrations of the glass with PET-MAD, 6 runs (121 atoms): 1,995 to 3,324 s each on 4 vCPUs (AMD EPYC).", "r²SCAN relaxation of the glass in our DFT code, 6 runs (121 atoms): 168 to 764 s each on 16 vCPUs (AMD EPYC, Intel Xeon).", "levels of the glass in our DFT code, once with HSE06 and twice with dielectric-dependent PBE0, 6 runs (121 atoms): 390 to 684 s each on 16 vCPUs (AMD EPYC, Intel Xeon).", "melt and quench of the film with PET-MAD, 16 runs (144 atoms): 1,866 to 4,532 s each on 4 vCPUs (AMD EPYC).", "relaxation of the sheet on the film with PET-MAD and D3, 16 runs (180 atoms): 443 to 1,261 s each on 4 vCPUs (AMD EPYC).", "r²SCAN+rVV10 relaxation of the stack in our DFT code, 16 runs (180 atoms): 93 to 167 s each on 16 vCPUs (AMD EPYC, Intel Xeon)."]}